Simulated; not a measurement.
{"formula": "NH4CN7", "space_group": "P2_1", "property": "lattice thermal conductivity", "of": {"temperature_K": 300}, "method": {"name": "the phonons' Boltzmann equation with three-phonon, four-phonon and isotope scattering, and wave-like tunnelling between branches, on forces from r²SCAN+rVV10", "program": "The DFT code, phono3py 4.13 and FourPhonon 1.3, with our own scripts for the force constants", "known_error": "In our tests near 300 K, some in PBEsol, crystals that were too anharmonic for this method or had imaginary modes came out at 0.3 to 4 times the measured value."}, "notes": ["An element's sites are numbered in the order in which the structure lists them.", "Wavevectors q are in the reciprocal axes of the conventional cell.", "The remaining notes are on the crystal's structure and ground state.", "In a crystal of molecules, the gap in r²SCAN+rVV10 was typically 35 to 45% narrower than by G₀W₀ in our tests."], "caution": "Some of these results are doubtful; see the notes after them.", "values": {"conductivity_W_per_m_K": null}, "structure": {"cell": {"a": 3.695, "b": 6.914, "c": 9.856, "beta": 100.37}, "sites": [["C", "2a", 0.0405, 0, 0.2218], ["H", "2a", 0.3569, 0.8019, 0.6493], ["H", "2a", 0.2983, 0.4374, 0.2669], ["H", "2a", 0.3387, 0.047, 0.6404], ["H", "2a", 0.3597, 0.4245, 0.4406], ["N", "2a", 0.0579, 0.8076, 0.2265], ["N", "2a", 0.0579, 0.2644, 0.6561], ["N", "2a", 0.0805, 0.5768, 0.6703], ["N", "2a", 0.1348, 0.1179, 0.1191], ["N", "2a", 0.1407, 0.4228, 0.5953], ["N", "2a", 0.2574, 0.0351, 0.0265], ["N", "2a", 0.3729, 0.9807, 0.9351], ["N", "2a", 0.4892, 0.4269, 0.3549]], "relaxed_in": "r²SCAN+rVV10", "starting_structure": "a measured one from the Crystallography Open Database"}, "ground_state": {"method": "r²SCAN+rVV10", "program": "dft", "energy_above_hull_meV_per_atom": 311, "magnetic_order": "none"}, "notes_on_the_results": {"notes": ["The conductivity isn't settled, since the calculation gives its phonons a mean width of 32.3% of their frequencies, counting none as over 100%, which is too wide for the method, whose limit is 8%. That width may be the method's error, since the crystal has stiff bonds, with phonons up to 3516 cm⁻¹, and where such bonds swing, as in a molecular ion, this method can overstate four-phonon scattering. Without four-phonon scattering, whose calculated rates are unsure once they are so high, the mean width would be 3.8%. The fitted force constants give no imaginary phonon.", "Much of the heat would pass by tunnelling between modes, which this method overestimates in a crystal of weakly bound layers, chains or molecules. The solution itself came to 1.37 W/(m K), as a mean over directions. That and the figures below may be far off, and count as no values. In our tests, crystals that were too anharmonic mostly came out at 0.4 to 0.9 times their measured conductivities, but CuI at 4 times. The force constants were fitted to the forces in 142 randomly displaced supercells, with Born charges found by perturbation theory with r²SCAN.", "By direction, the solution came to 1.18 W/(m K) along a, 1.14 along b and 1.86 along c, and its principal values are 1.06, 1.14 and 1.90. The lowest lies 12° from the normal to b and c. The lowest isn't settled, since much of it is tunnelling between modes, which this method overestimates across weakly bound layers or chains. The middle principal value, 1.14, may be too high, since 83% of it is tunnelling between modes, which this method overestimates across weakly bound chains or molecules.", "The heat capacity is 1.92 MJ/(m³ K). In displacements as large as classical thermal motion's, the cubic forces are 13% of the harmonic ones. The strongest bonds set that figure, which says little of a loosely held atom. Over all the modes, most of which carry little heat, the phonons' widths are on average 32.3% of their frequencies, and would be 3.8% without four-phonon scattering. Four-phonon collisions make 53% of the scattering of those that carry the heat.", "Half of the heat is carried by phonons below 38 cm⁻¹, and nine tenths below 113, in a spectrum that reaches 3516 and whose widest gap runs from 2272 to 2991. Half is carried by free paths of over 3.3 nm, in modes that hold 0.53% of the heat capacity. Half is carried by phonons that are faster than 2.4 km/s, and half by those that live longer than 1.4 ps. These medians follow whichever modes still carry the heat, so more scattering can raise them.", "By frequency, in steps of 25 cm⁻¹ from zero, the shares of the heat are 27, 36, 18, 6, 3, 1, 1, 1 and 1%, with 5% above 225. By branch, counted from the lowest at each wavevector, the first 6 carry 32, 23, 22, 4, 3 and 2%, and the other 72 together 14%.", "These are the 8 modes with the largest shares of the heat on this mesh of 275 wavevectors, each with its number of equivalent wavevectors, its frequency, speed and lifetime, and their joint share: branch 1 at q = (1/11, 0, 0), ×2, 15 cm⁻¹, 3.9 km/s, 5.9 ps, 8.3%; branch 3 at q = (0, 0, 1/5), ×2, 38 cm⁻¹, 5.5 km/s, 3.2 ps, 6.8%; branch 1 at q = (0, 0, 1/5), ×2, 13 cm⁻¹, 2.4 km/s, 9.2 ps, 3.6%; branch 2 at q = (1/11, 0, 0), ×2, 21 cm⁻¹, 2.9 km/s, 4.1 ps, 3.2%; branch 3 at q = (0, 1/5, 1/5), ×4, 52 cm⁻¹, 2.8 km/s, 2.2 ps, 3.0%; branch 3 at q = (0, 1/5, 0), ×2, 47 cm⁻¹, 3.4 km/s, 2.2 ps, 3.0%; branch 2 at q = (0, 0, 1/5), ×2, 16 cm⁻¹, 2.4 km/s, 6.9 ps, 2.8%; branch 1 at q = (1/11, 0, −1/5), ×2, 18 cm⁻¹, 2.4 km/s, 4.6 ps, 2.3%. The modes nearest Γ also stand for the longer waves that the mesh misses, so their shares, and those of the lowest frequencies, depend on the mesh. The four-phonon rates are sampled at random, so the lifetime and share of a mode that is scattered mostly that way can be far off.", "It would be 39% higher without four-phonon scattering, the same with one isotope of each element, and the same by relaxation times, which treat every collision as resisting the flow. Tunnelling between modes gives 82% of it, or 1.1 W/(m K), which is left out of the shares of the heat above. Our own correction for the longest sound waves, which phono3py's mesh samples poorly, gives 3% of the conductivity. In grains of 100 nm, whose walls scatter every phonon, it is 1.35 W/(m K), or 99% as much. That includes 1.1 W/(m K) of tunnelling, which was calculated again with the walls' scattering added to the modes' widths. Of the heat in those grains, tunnelling aside, half is carried below 40 cm⁻¹ and nine tenths below 123, and the lowest three branches carry 75%. Tunnelling isn't calculated again for the mean values without four-phonon scattering and with one isotope of each element, but is held at 1.1 W/(m K).", "By the fitted force constants, the lowest optical mode at Γ is 61 cm⁻¹, moving the atoms mostly along b, with 90% of its kinetic energy on N (22% on N5 and 18% on N2); and the lowest mode of the waves that double the cell, at q = (0, 0, 1/2), is 29 cm⁻¹, moving the atoms mostly along b, with 88% of its kinetic energy on N (19% on N5 and 16% on N3). Under 40 cm⁻¹ the fit can be off by tens of cm⁻¹, and can hide a weak instability. A mode can be low because its atoms are heavy, so these shares needn't show which atom is held most loosely.", "At 300 K its phonons are strongly damped. Heat then also shifts their frequencies, which is left out, and can change the value by a third or more. The widths and the four-phonon share may be too high, and the conductivity too low, since the crystal has stiff bonds, with phonons up to 3516 cm⁻¹, and where such bonds swing, as in a molecular ion, this method can overstate four-phonon scattering. Hydrogen's zero-point motion is large, and its effect on the force constants is left out. In our test, r²SCAN gave LiH 1.5 times its measured conductivity, and NaH 3 times a pressed pellet's.", "In its harmonic spectrum, by frozen waves, a mode at Γ or on the zone's boundary is too soft, beside the calculation's noise, to be sure of its frequency or that it's real.", "The remaining notes are on the crystal's structure and ground state.", "Its volume ends 6% smaller than in the measured structure from which it began. The calculation leaves out thermal and zero-point expansion."]}, "run_times": {"this_property": ["Drawing of randomly displaced supercells: 7 s on 4 vCPUs (AMD EPYC).", "r²SCAN+rVV10 single point, 146 runs: from 4 s (104 atoms, 4 k-points) to 15 s (130 atoms, 4 k-points) on 16 vCPUs, summing to 19 min.", "r²SCAN DFPT permittivity and Born charges with their ground state (26 atoms, 36 k-points, further k-points of its own for the field's response): 9 s on 16 vCPUs (AMD EPYC).", "phono3py and FourPhonon, phonon Boltzmann transport with three-phonon scattering and randomly sampled four-phonon processes, after a fit of force constants to given forces (26 atoms, 275 three-phonon q-points): 24 min on 16 vCPUs (Intel Xeon).", "Together these used 11 vCPU-hours."]}}